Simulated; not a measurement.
{"formula": "RbKUBr6", "space_group": "P-31c", "property": "effective masses", "method": {"name": "r²SCAN+U without spin–orbit coupling or phonons, as the bare bands' conductivity masses, averaged over each edge's carriers at 300 K", "program": "The DFT code and BoltzTraP2 26.3.1"}, "notes": ["A carrier's mass is the harmonic mean over directions.", "The distance to the next band is the least at one k-point, among the states within 0.1 eV of the edge.", "A density-of-states mass is that of one band with both spins which would hold as many carriers.", "The moments are held in their order, which a real crystal may have lost at 300 K. Another order, even of nearly the same energy, can halve or double a heavy mass.", "Values are capped at 50 mₑ. A heavier mass is only rough, and the interpolation's noise can make it far too light.", "These masses can depend strongly on the U, and with the same U two codes differed by a quarter in one of our tests. Real carriers in such a crystal may hop as small polarons, which are left out.", "In reality an actinide's 5f bands are much changed by spin–orbit coupling and by correlation, which are left out, so the figures for any edge that is made of them are only a rough guide.", "The remaining notes are on the crystal's structure and ground state.", "The ground state's moments on uranium are the spins alone, without the orbital moments that spin–orbit coupling brings. The real moments on uranium, and their order, may be quite different, or they may vanish.", "In our tests on UO₂, CeO₂ and CeF₃, the gap in r²SCAN+U was about 1 to 3 eV too narrow (against the measured gaps in Chen and Kaltsoyannis, J. Phys. Chem. C 126, 11426, 2022; Lukens et al., Chemical Science, 2023; and Itoh et al., Journal of Luminescence, 2009).", "With spin–orbit coupling a gap in r²SCAN+U is usually too narrow, so it needn't be nearer the real one than the gap without.", "r²SCAN+U can choose the wrong magnetic order, or give one to a crystal that really has none."], "caution": "Some of these results are doubtful; see the notes after them.", "structure": {"cell": {"a": 8.057, "c": 13.664}, "sites": [["Rb", "2b", 0, 0, 0], ["K", "2c", "1/3", "2/3", 0.25], ["U", "2d", "2/3", "1/3", 0.25], ["Br", "12i", 0.0465, 0.3891, 0.6309]], "relaxed_in": "r²SCAN+U (U = 1 eV on uranium)", "starting_structure": "a calculated one from the Alexandria database"}, "values": {"electron_mass_mₑ": "over 50", "electron_masses_by_direction_mₑ": {"in the ab plane": "over 50", "along c": "over 50"}, "electron_density_of_states_mass_mₑ": 15, "effective_density_of_conduction_states_at_300_K_per_cm3": 1.5e+21, "conduction_bottom_at": "M", "distance_to_the_next_conduction_band_of_its_spin_eV": 0.0, "distance_to_the_conduction_bottom_of_the_other_spin_eV": 0.99, "hole_mass_mₑ": 43, "hole_masses_by_direction_mₑ": {"in the ab plane": 43, "along c": 44}, "hole_density_of_states_mass_mₑ": 17, "effective_density_of_valence_states_at_300_K_per_cm3": 1.7e+21, "valence_top_at": "M", "distance_to_the_next_valence_band_of_its_spin_eV": 0.0, "distance_to_the_valence_top_of_the_other_spin_eV": 0.81}, "ground_state": {"method": "r²SCAN+U", "program": "dft", "energy_above_hull_meV_per_atom": 27, "magnetic_order": "ferromagnetic", "kind_of_order_is_decided_in_this_method": false}, "notes_on_the_results": {"notes": ["Electrons, whose edge lies at M: 64 mₑ in the ab plane and 82 along c, with a harmonic mean of 69. Their density-of-states mass, that of one band with both spins which would hold as many carriers as all their valleys do, is 15.2 mₑ. At the edge's own wavevector, the next band of its spin lies 0.03 eV higher. Among the states within 0.1 eV of the edge, that vertical distance falls to zero. The other spin's edge lies about 0.99 eV higher.", "The gap of these bands, 1.83 eV, is well under HSE06's, 3.18, so their edges may be other states than the real ones, or have other shapes.", "The interpolation failed our checks on a uniform k-mesh of 75 points, so these masses are from one of 320, with any finer points near the band edges.", "The remaining notes are on the crystal's structure and ground state.", "The magnetic order is undecided, since the lowest states are too close to rank with confidence. The spins lie 8.1 Å or more apart and hardly couple, so they would be paramagnetic at all but the lowest temperatures."], "on_the_method": {"known_error": "We have no test on magnets or on bands as narrow as its electrons' and holes', whose masses depend strongly on the functional and the U, and whose real carriers often hop as small polarons."}}, "run_times": {"this_property": ["r²SCAN+U single point with band energies, 11 runs (18 atoms, 75 k-points, spin-polarised): from 32 s (bands at 60 k-points) to 5.6 min (bands at 320 k-points) on 16 vCPUs, summing to 24 min.", "BoltzTraP2, band interpolation and Boltzmann transport, 2 runs (18 atoms, 8 bands): 2 s (15 irreducible k-points) and 4 s (132 irreducible k-points) on 4 vCPUs (Intel Xeon).", "Together these used 6.5 vCPU-hours."]}}